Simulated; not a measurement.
{"formula": "LiGaCl4", "space_group": "P2_1/c", "property": "electronic permittivity and Born charges", "method": {"name": "HSE06 perturbation theory, with the ions held, on the structure from r²SCAN", "program": "dft", "known_error": "In our tests of HSE06 on 19 crystals without moments, the electronic permittivity was typically 2% from the measured one, and at worst 35% too low."}, "notes": ["The indices and the reflectance, at normal incidence, hold well below the gap and above the vibrations, and the polarisability is by Clausius and Mossotti's relation. A single permittivity is a mean over directions, and the single index and the reflectance follow from the mean electronic permittivity. The principal indices are listed lowest first, and the birefringence is their spread.", "Tensors have x along a and y in the plane of a and b, and a Born tensor is that of the atom at its site's listed position, with a row for each direction of the field. An element's sites are numbered in the structure's order.", "The structure's stability wasn't tested in HSE06.", "The remaining notes are on the crystal's structure and ground state.", "The gap of a halide in r²SCAN is typically 25 to 35% too narrow, by our tests."], "caution": "Some of these results are doubtful; see the notes after them.", "values": {"electronic_permittivity": 2.62, "refractive_index": 1.62, "principal_refractive_indices": [1.588, 1.627, 1.64], "birefringence": 0.052, "reflectance_below_the_gap": 0.056, "electronic_polarisability_Å3_per_formula_unit": 12.4, "electronic_permittivity_tensor": [[2.69, 0, 0.02], [0, 2.52, 0], [0.02, 0, 2.65]], "born_charges_e": [{"site": "Li", "mean": 1.18, "tensor": [[1.29, 0, -0.08], [0.04, 1.0, -0.02], [0.11, 0.01, 1.25]]}, {"site": "Ga", "mean": 2.43, "tensor": [[2.6, 0.07, 0.09], [0.01, 2.19, 0.06], [-0.06, 0.06, 2.49]]}, {"site": "Cl1", "mean": -0.98, "tensor": [[-1.1, -0.1, 0.3], [-0.16, -0.82, 0.41], [0.3, 0.38, -1.01]]}, {"site": "Cl2", "mean": -0.91, "tensor": [[-0.85, 0.21, -0.02], [0.29, -1.1, 0.13], [-0.03, 0.1, -0.77]]}, {"site": "Cl3", "mean": -0.84, "tensor": [[-0.56, 0.11, 0.04], [0.1, -0.74, -0.23], [-0.02, -0.19, -1.22]]}, {"site": "Cl4", "mean": -0.88, "tensor": [[-1.38, -0.15, -0.32], [-0.14, -0.53, 0.04], [-0.3, 0.03, -0.74]]}]}, "structure": {"cell": {"a": 7.026, "b": 6.546, "c": 12.919, "beta": 92.95}, "sites": [["Li", "4e", 0.1488, 0.019, 0.3683], ["Ga", "4e", 0.2987, 0.1734, 0.6021], ["Cl", "4e", 0.0699, 0.1894, 0.1903], ["Cl", "4e", 0.1871, 0.6358, 0.0674], ["Cl", "4e", 0.3096, 0.1819, 0.9509], ["Cl", "4e", 0.432, 0.6767, 0.8086]], "relaxed_in": "r²SCAN", "starting_structure": "a calculated one from the Materials Project"}, "ground_state": {"method": "r²SCAN", "program": "dft", "energy_above_hull_meV_per_atom": 0, "magnetic_order": "none"}, "notes_on_the_results": {"notes": ["Those differ slightly, which adds to the error of any difference between the runs, and can by itself fail a check.", "The field's k-mesh was a little too coarse. So HSE06's response is corrected by two thirds of the change that r²SCAN shows from that mesh to a converged one, since HSE06's electronic permittivity changed by about that share in our tests. Uncorrected, the mean electronic permittivity is 2.60."]}, "run_times": {"this_property": ["HSE06 single point (24 atoms, 4 k-points): 9 s on 16 vCPUs (AMD EPYC).", "HSE06 DFPT permittivity and Born charges with their ground state (24 atoms, 4 k-points): 12 min on 16 vCPUs (AMD EPYC).", "r²SCAN DFPT permittivity and Born charges with their ground state (24 atoms, 4 k-points): 56 s on 16 vCPUs (AMD EPYC).", "r²SCAN DFPT permittivity and Born charges with their ground state (24 atoms, 18 k-points, further k-points of its own for the field's response): 21 s on 16 vCPUs (AMD EPYC).", "Together these used 3.5 vCPU-hours."]}}